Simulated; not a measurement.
{"formula": "K2Ni2(SO4)3", "space_group": "P2_13", "property": "lattice thermal conductivity", "of": {"temperature_K": 600}, "method": {"name": "the phonons' Boltzmann equation with three-phonon, four-phonon and isotope scattering but none by spins, and wave-like tunnelling between branches, on forces from r²SCAN+U", "program": "The DFT code, phono3py 4.13 and FourPhonon 1.3, with our own scripts for the force constants", "known_error": "In our tests near 300 K, some in PBEsol, crystals that were too anharmonic for this method or had imaginary modes came out at 0.3 to 4 times the measured value."}, "notes": ["An element's sites are numbered in the order in which the structure lists them.", "Wavevectors q are in the reciprocal axes of the conventional cell.", "The remaining notes are on the crystal's structure and ground state.", "In our tests on oxides of divalent Mn or Ni, the gap in r²SCAN with a U was mostly too narrow, by up to 1.8 eV.", "r²SCAN+U can choose the wrong magnetic order, or give one to a crystal that really has none."], "caution": "Some of these results are doubtful; see the notes after them.", "values": {"conductivity_W_per_m_K": null}, "structure": {"cell": {"a": 9.853}, "sites": [["K", "4a", 0.0499, 0.0499, 0.0499], ["K", "4a", 0.8151, 0.8151, 0.8151], ["Ni", "4a", 0.3358, 0.3358, 0.3358], ["Ni", "4a", 0.5938, 0.5938, 0.5938], ["S", "12b", 0.0207, 0.2175, 0.3774], ["O", "12b", 0.0049, 0.5547, 0.7562], ["O", "12b", -0.0003, 0.0757, 0.3308], ["O", "12b", 0.0357, 0.8101, 0.2256], ["O", "12b", 0.096, 0.8349, 0.7422]], "relaxed_in": "r²SCAN+U (U = 2.4 eV on Ni)", "starting_structure": "a measured one from the Crystallography Open Database"}, "ground_state": {"method": "r²SCAN+U", "program": "dft", "energy_above_hull_meV_per_atom": 0, "magnetic_order": "antiferromagnetic", "kind_of_order_is_decided_in_this_method": false}, "notes_on_the_results": {"notes": ["The conductivity isn't settled, since at 600 K the calculated widths of its phonons are on average 31.7% of their frequencies, counting none as over 100%, and we trust this perturbation theory only up to 8%. Without four-phonon scattering, whose calculated rates are unsure once they are so high, the mean width would be 13.8%. The fitted force constants give no imaginary phonon.", "The solution itself came to 0.88 W/(m K), as a mean over directions. That and the figures below may be far off, and count as no values. In our tests, crystals that were too anharmonic mostly came out at 0.4 to 0.9 times their measured conductivities, but CuI at 4 times. The force constants were fitted to the forces in 24 randomly displaced supercells, with Born charges found by perturbation theory with PBEsol+U, on the crystal as relaxed in that, with a U of 6.2 eV on Ni.", "The forces are those of the antiferromagnetic state that was calculated, at 0 K. Its spins then have less symmetry than the crystal, so the fit averages the force constants over their domains, and misses the harmonic forces by 0.3%. Heat that the spins carry is left out, and so is their scattering of phonons. That scattering would lower the lattice's part, above all where the spins are disordered. In our test at 300 K, MnF₂, MnO and MnTe, and NiO and Fe₂O₃ with a U, came out at 0.7 to 1.4 times their measured conductivities, but Cr₂O₃ at 3.4 times.", "The heat capacity is 2.85 MJ/(m³ K). In displacements as large as classical thermal motion's, the cubic forces are 19% of the harmonic ones. The strongest bonds set that figure, which says little of a loosely held atom. Over all the modes, most of which carry little heat, the phonons' widths are on average 31.7% of their frequencies, and would be 13.8% without four-phonon scattering. Four-phonon collisions make 44% of the scattering of those that carry the heat.", "Half of the heat is carried by phonons below 62 cm⁻¹, and nine tenths below 296, in a spectrum that reaches 1240 and whose widest gap runs from 648 to 1019. Half is carried by free paths of over 0.24 nm, in modes that hold 0.74% of the heat capacity. Half is carried by phonons that are faster than 1.6 km/s, and half by those that live longer than 0.19 ps. These medians follow whichever modes still carry the heat, so more scattering can raise them.", "By frequency, in steps of 100 cm⁻¹ from zero, the shares of the heat are 63, 12, 15, 2, 1, 1 and 4%, with 1% above 700. By branch, counted from the lowest at each wavevector, the first 6 carry 32, 8, 5, 1, 1 and 1%, and the other 222 together 52%.", "These are the 8 modes with the largest shares of the heat on this mesh of 125 wavevectors, each with its number of equivalent wavevectors, its frequency, speed and lifetime, and their joint share: branch 1 at q = (1/5, 0, 0), ×6, 21 cm⁻¹, 3.2 km/s, 2.1 ps, 23.2%; branch 1 at q = (1/5, 1/5, 0), ×12, 31 cm⁻¹, 3.0 km/s, 0.50 ps, 8.1%; branch 2 at q = (1/5, 0, 0), ×6, 23 cm⁻¹, 3.1 km/s, 0.64 ps, 6.4%; branch 3 at q = (1/5, 0, 0), ×6, 40 cm⁻¹, 4.3 km/s, 0.18 ps, 3.4%; branch 9 at q = (2/5, 2/5, 1/5), ×24, 68 cm⁻¹, 1.5 km/s, 0.25 ps, 1.5%; branch 3 at q = (1/5, 1/5, 1/5), ×8, 41 cm⁻¹, 2.8 km/s, 0.16 ps, 1.4%; branch 2 at q = (1/5, 1/5, 0), ×12, 34 cm⁻¹, 3.1 km/s, 0.07 ps, 1.3%; branch 11 at q = (1/5, 1/5, 1/5), ×8, 70 cm⁻¹, 3.2 km/s, 0.11 ps, 1.2%. The modes nearest Γ also stand for the longer waves that the mesh misses, so their shares, and those of the lowest frequencies, depend on the mesh. The four-phonon rates are sampled at random, so the lifetime and share of a mode that is scattered mostly that way can be far off.", "It would be 6% higher without four-phonon scattering, the same with one isotope of each element, and the same by relaxation times, which treat every collision as resisting the flow. Tunnelling between modes gives 96% of it, or 0.84 W/(m K), which is left out of the shares of the heat above. In grains of 100 nm, whose walls scatter every phonon, it is 0.88 W/(m K), or 100% as much. That includes 0.84 W/(m K) of tunnelling, which was calculated again with the walls' scattering added to the modes' widths. Of the heat in those grains, tunnelling aside, half is carried below 66 cm⁻¹ and nine tenths below 296, and the lowest three branches carry 44%. Tunnelling isn't calculated again for the mean values without four-phonon scattering and with one isotope of each element, but is held at 0.84 W/(m K).", "By the fitted force constants, the lowest optical mode at Γ is 45 cm⁻¹, with 63% of its kinetic energy on O (25% on O3 and 18% on O1) and 20% on Ni (10% on Ni2); and the lowest mode of the waves that double the cell, at M, is 41 cm⁻¹, with 77% of its kinetic energy on O (24% on O1 and 19% on O4) and 11% on Ni. A mode can be low because its atoms are heavy, so these shares needn't show which atom is held most loosely.", "At 600 K its phonons are strongly damped. Heat then also shifts their frequencies, which is left out, and can change the value by a third or more. The widths and the four-phonon share may be too high, and the conductivity too low, since the crystal has stiff bonds, with phonons up to 1240 cm⁻¹, and where such bonds swing, as in a molecular ion, this method can overstate four-phonon scattering.", "A separate calculation of its harmonic spectrum, by frozen waves, found no imaginary mode at its own wavevectors.", "The remaining notes are on the crystal's structure and ground state.", "The magnetic order is undecided, since the lowest states are too close to rank with confidence."]}, "run_times": {"this_property": ["Drawing of randomly displaced supercells: 6 s on 4 vCPUs (AMD EPYC).", "r²SCAN+U single point, 28 runs (spin-polarised): from 37 s (304 atoms, 1 k-point) to 5.2 min (380 atoms, 2 k-points) on 16 vCPUs, summing to 68 min.", "PBEsol+U single point, 2 runs (76 atoms, spin-polarised): 2.0 min (54 k-points) and 2.3 min (3×3×3 k-mesh) on 16 vCPUs (Intel Xeon).", "PBEsol+U relaxation (76 atoms, 3×3×3 k-mesh, spin-polarised, 6 steps): 3.7 min on 16 vCPUs (Intel Xeon).", "PBEsol+U single point with band energies, 2 runs (76 atoms, 54 k-points, spin-polarised): 5.1 min (bands at 36 k-points) and 8.2 min (bands at 59 k-points) on 16 vCPUs (Intel Xeon).", "PBEsol+U DFPT permittivity and Born charges with their ground state (76 atoms, 3×3×3 k-mesh, further k-points of its own for the field's response, spin-polarised): 5.7 min on 16 vCPUs (AMD EPYC).", "phono3py and FourPhonon, phonon Boltzmann transport with three-phonon scattering and randomly sampled four-phonon processes, after a fit of force constants to given forces (76 atoms, 125 three-phonon q-points): 9.8 min on 32 vCPUs (AMD EPYC).", "Together these used 31 vCPU-hours."]}}